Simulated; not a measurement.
{"formula": "DyS2", "space_group": "P4/nmm", "property": "band gap", "method": {"name": "HSE06, without phonons or spin–orbit coupling", "program": "our DFT code", "known_error": "In our tests HSE06 closed several narrow gaps, of up to 0.3 eV, and an optical one of 0.75 eV. A zero can also be false where the real crystal has a lower symmetry."}, "notes": ["The calculation keeps the crystal's symmetry, so it could miss a gap that needs orbitals or charges to order, or atoms to pair.", "The remaining notes are on the crystal's structure and ground state.", "A real form can lie above another if it is made at high pressure or temperature. DFT can also misrank two forms, as r²SCAN puts rutile above anatase, and hcp Co above bcc.", "Dy is calculated as trivalent, with its 4f electrons held in the core, so their moment and levels are left out. Its PAW file is pslibrary's, regenerated with an added f projector that was set by agreement with VASP."], "values": {"band_gap_eV": 0.0}, "structure": {"origin_choice": 2, "cell": {"a": 3.855, "c": 7.919}, "sites": [["Dy", "2c", 0.25, 0.25, 0.2733], ["S", "2a", 0.75, 0.25, 0], ["S", "2c", 0.25, 0.25, 0.6321]], "relaxed_in": "r²SCAN", "starting_structure": "a calculated one from the Materials Project"}, "ground_state": {"method": "r²SCAN", "program": "our DFT code", "energy_above_hull_meV_per_atom": 79, "band_gap_eV": 0.0, "magnetic_order_without_4f_moments": "none"}, "notes_on_the_results": {"notes": ["The remaining notes are on the crystal's structure and ground state.", "Another structure of this formula, one built by analogy with a form of TbS₂, in space group P2_1/c, lies 70 meV per atom below the crystal."]}, "run_times": {"this_property": ["Our DFT code, HSE06 single point with band energies (6 atoms, 128 k-points, bands at 3 k-points): 39 s on 16 vCPUs (AMD EPYC)."]}}